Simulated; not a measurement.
{"film": "ZrSi2", "face": "ZrSi₂(021)", "precursor": "ZrBr4", "co_reactants": ["SiHCl3", "H2"], "about": "A calculated cycle of thermal atomic layer deposition (ALD), in growth on one face of the film itself, so it says nothing of nucleation on another material. Its values are calculated, and use a measurement only where they say so. The precursor and the process may never have been tried, and volatility wasn't calculated. * marks an adsorbed species, (g) a gas and (s) a solid. Formulas show which atoms are joined, and no multiple bonds.", "caveat": "In rev-vdW-DF2's tests of this slab with Cl, CO and an adatom, a finer k-mesh than the energies' moved an energy of adsorption by up to 0.02 eV (1.3%), a wider cell (where the site was the same) by 0.03 eV (2.3%), and more held layers by 0.10 eV (7.1%), where the percentages are of those energies' mean size. By rev-vdW-DF2's static energies this ending would take up more Si even at the film's Si-poor limit, so a lone fragment here binds to a face that would probably be partly covered.", "series": ["Thermal ALD on ZrSi₂(021) with SiHCl3 and then H2, in which the metal's precursor changes", "Thermal ALD on ZrSi₂(021) from ZrBr4, in which the co-reactant changes", "Thermal ALD from ZrBr4 and SiHCl3 and then H2, in which the film or its face changes"], "conditions": "ZrBr4 at 10 Pa for 2 s, then SiHCl3 at 100 Pa for 10 s, then H2 at 100 Pa for 10 s, each followed by 5 s in vacuum.", "method": {"slab": "The slab was cut from the crystal at rev-vdW-DF2's lattice (a = 3.698, b = 14.789, c = 3.674 Å), and is 8.9 Å thick, with its lowest 56% of atoms held and Si outermost. In rev-vdW-DF2 it had the lowest surface energy, by only 2.8%, of 36 endings of 9 low-index faces that aren't polar, each in its smallest cell, at chemical potentials midway between those of the film's equilibria with its two neighbouring solids.", "dft": "Plane-wave PAW DFT in our DFT code. Each adsorbed fragment and each step was calculated alone on a slab about 11 to 14 Å wide. Learned potentials proposed poses and paths, and rev-vdW-DF2 gave the structures and the adsorbates' harmonic vibrations. r²SCAN+rVV10, optB88-vdW and RPBE are single points on those. optB88-vdW is close kin to rev-vdW-DF2, so their agreement shows little. RPBE has no dispersion, and can leave a molecule unbound on those structures, which acts as a false barrier to its landing, so its kinetics means little for bulky precursors.", "network": "The steps were listed by rule: the loss of each ligand, the scissions of small fragments, chosen transfers of H and of ligands, and the ways to volatile products. A step outside that list may be faster. A metal complex or silane that any of our cycles doses is taken only in the pose in which it lands, even where a step makes it on the face. Some have a form that is lower by 0.2 to about 2 eV, so such a step can be far too slow.", "rates": "Harmonic transition-state theory, on the adsorbates' own modes less a saddle's lowest, with those under 50 cm⁻¹ raised to that, and ideal gases with their full entropy. There's no tunnelling, and equivalent paths count once. Diffusion and a molecule's landing in its adsorbed state are assumed to have no barrier. An atom joins or leaves a solid, with no barrier, as a bare adatom. On a flat face a lone one usually lies well above the solid, so the last ligand may leave more easily at a real step or island. A metal atom can also do so with one of the face's O, as at a kink, and in a further run with one halogen. Either can give etching, which may or may not be real. Where DFT's layers of a compound film's own elements, or of Al or Zn, gather into islands, atoms also pass straight between those and the solids, which can speed etching as well as growth, though a step's values are a lone adatom's. Other atoms first have to leave theirs.", "simulation": "Our own mean-field rate equations, with 15 sites a nm² and nothing fitted to measurements, ran from the clean face for up to 100 cycles. Residues can go on building up for thousands, so even a growth that isn't marked as still changing may later fall, or stop. By-products never return, one with a metal, Si or B but no C or H leaves no faster than its vapour pressure in that functional allows (where it isn't also a reactant, and the calculated solids and 100 Pa of O2 can make it up; RPBE's is often many powers of ten above the others', and can give false etching), and the face keeps its structure. In a cycle, residues stay on top and block the face, and a solid that their chemical potentials favour is only noted. The precursor was also run by itself, on the steps that all its cycles on this face share, and once more with its metal's carbides, nitrides, oxides and phosphides free to grow and one atomic layer of the film within reach. Any carbon of its own can also become graphite, with no barrier, in a third such run, and in no other. In those three its own O, and its N except on a nitride, are crowded as its other fragments are. No other solid has a surface of its own, so the model can miss the growth of an oxide that ends a real window. The cycles ended sooner only where they repeated exactly, or were very slow to integrate. Any others are marked as still changing if their deposit varied by over 5% plus 0.005 atoms a nm² in the last 30, unless they swing. A swing's mean can depend on the time steps. The metal and each calculated compound of the film's two elements can grow, with no barrier to nucleation or to mixing, though a bare metal atom reaches a compound only through its pure solid, and one atomic layer of the earlier film can react in each cycle, or in the whole of a reactant's run by itself. Many windows rest on that depth. Si or B that nothing takes up stays adsorbed, so its dose limits itself by assumption. Bare foreign adatoms that are under 1e-20 a site name no solid, unless the face also holds islands of them, or bare carbon chains.", "crowding": "A fragment's binding weakens as in DFT's layers of it, or of one with the same two or more atoms other than H, and steeply beyond the densest, which a small cell can make too sharp for a large ligand. Any other, and NH3, is raised by the layer's spreading pressure times its van der Waals footprint, and if it's volatile by at most its binding. Any attraction in DFT's layers is left out, unless single atoms gather into islands. A gas with a calculated vapour pressure counts as volatile above 1e-4 Pa, a sharp switch that can itself start or stop the growth. Only this cycle's own layers lend their curves, so another cycle on this face may crowd the same fragment differently. A molecule that may lie on top of the layer takes almost no room, so one that evaporates slowly can pile up past a layer. A metal complex's saddle is raised as its reactants are, and any other by the mean of its two sides. There are no hydrogen bonds between unlike species, so NH3 and H2O are hindered too much. In 5678 of our rev-vdW-DF2 calculations of a fragment or a saddle in a layer of another, made after this rule was chosen, the mean rise was 0.52 eV, and 0.80 eV by this rule, whose mean error was 0.50 eV (77% of the rises' mean size). 40% of those layers were of O, CO, Cl or F, and 75% on pure metals. A full layer can jam, since a step's products need their whole size in it, which can give a false lack of growth. Growth can be very sensitive to those sizes: making one residue 7% smaller cut one cycle's a hundredfold, and giving fragments that differ only in H their own sizes, in place of one, moved some onsets by over 200 K, in several functionals alike. The model also assumes that H crowds only H, that bare metal atoms crowd only each other, that a co-reactant's own O, N, halogen, Si, B, Al or Zn species crowd only each other (but for O beside a halide or oxide precursor), and that all the rest crowd each other. In DFT's layers those groups do crowd each other. The assumption stands in for a real layer's defects and for reactions on top of it, so the groups' amounts can add up to more than a real face holds. One further run has a single group."}, "checks_against_measurements": ["This model missed our pass mark against published processes (70% of each outcome right, and temperatures within 50 K, better than guessing their median and 75% in order). So did an earlier version, whose cases guided its changes. It ran at its own doses, on flat faces, and is fitted to no case, but wasn't built blind to any. Growth counted, self-limited or not, at any temperature that the paper tried, unless one foreign solid stayed favoured. The figures are rev-vdW-DF2's. Its new cases are too few for a pass. Of 6 processes that grew the metal, it grew it in 3, but all of those are just old cases with one more dose. In 6 that grew an oxide or a nitride, it grew no metal, but nothing else either. For 7 precursors, its temperatures of decomposition were a mean 219 K from the published ones (42% of the absolute temperature; +162 K with its sign), or 120 K (23%; +40 K) if their carbon can become graphite, against 85 K for guessing their median. Many of the published ones are only upper bounds, and one is disputed. On the old cases, which are no test of the changes, it grew the metal in 19 of the 24 that did (RPBE in 4, and rev-vdW-DF2 in 2 if every adsorbate crowds every other), and wrongly in 3 of the 11 that didn't. It was off by 78 K (16%; +58 K) in 18 lowest reported temperatures of growth, against 47 K for guessing, and by 267 K (50%; +255 K) in 8 of decomposition, or 126 K (24%; +37 K) with graphite, against 86 K. Temperatures outside 50 to 650 °C count as those ends, and without graphite 9 of the 15 precursors didn't decompose below 650 °C. Most of the processes that grew the metal burn the ligands of Ru, Rh or Ir, and none confirms the model's growth from a chloride, or of a silicide or an aluminide.", "The model also missed our pass mark on published processes for Co, Cu, Ni, Pt, W and four nitrides, with no silicide or aluminide among them. They were listed beforehand, but the model was then changed after runs on closely related cycles, and a few weren't calculated. In rev-vdW-DF2 it grew the metal in 13 of 15 that did (7 if every adsorbate crowds every other, and 4 in RPBE), though two of those were only a Cu precursor's own decomposition. The count stayed at 13 until more of nitrogen's steps were added, which made it 14, but that came after these results had been seen, so the gain is no test. It grew the metal in just 2 of 12 more that had been set aside as poorer tests. It grew a conducting nitride in 2 of 10 that did, and only from 450 °C. Of 28 that gave an oxide, another nitride or nothing, it wrongly grew the conductor in 11 (4 with that crowding), and nothing in 14. With O₂ or O₃ as the only co-reactant, all 12 processes of Co, Cu, Ni and W really gave oxides, but it gave the metal in 7. It was off by a mean 122 K (23% of the absolute temperature; +89 K with its sign) in 11 lowest reported temperatures of growth, most of all on the nitrides, against 79 K for guessing their median. In 11 temperatures of decomposition, many only bounds and none on Cu or Ni, it was off by 264 K (51%; +264 K), or 135 K (26%; +84 K) with graphite, against 66 K. Those figures count as 650 °C the 2 that didn't grow below that, and the 7 that didn't decompose (1 with graphite).", "Against the tabulated enthalpies of 26 whole reactions of 12 precursors (halides, carbonyls and RuO₄), for each molecule of precursor, the mean absolute error was 1.57 eV (47% of the mean size) in rev-vdW-DF2, 1.59 (47%) in r²SCAN+rVV10, 1.94 (57%) in optB88-vdW and 1.76 (52%) in RPBE. Every one was too far uphill in every method, so the methods' spread doesn't show this error. VASP repeated three of them in all but RPBE, and was a further 0.05 to 0.36 eV uphill (2% to 13% of the error). In rev-vdW-DF2, 93 differences between them of over 0.3 eV (5.1 on average) were 15% off, and 95% had the right sign. So rev-vdW-DF2 missed our pass mark (0.5 eV and 15%). For 3 that burn two precursors' ligands, the mean absolute error was 5.53 eV (8.9% of the mean size) in rev-vdW-DF2, 4.46 (7.1%) in r²SCAN+rVV10, 5.67 (9.1%) in optB88-vdW and 4.88 (7.8%) in RPBE. So rev-vdW-DF2 missed our pass mark (the same).", "Against 15 barriers of small molecules on Ru, Rh, Ir and NiAl, derived from measurements (three are those of functionals that match molecular beams, one of them RPBE), the mean absolute error was 0.41 eV (46% of the mean size) in rev-vdW-DF2, 0.50 (55%) in r²SCAN+rVV10, 0.35 (39%) in optB88-vdW and 0.16 (18%) in RPBE. On average rev-vdW-DF2 put the 7 from the gas 0.56 eV (77%) too low, the 5 splittings on the surface 0.29 eV (31%) too low and the 3 recombinations 0.28 eV (22%) too high. In rev-vdW-DF2, 29 differences between them of over 0.2 eV (0.87 on average) were 58% off, and 86% had the right sign. So rev-vdW-DF2 missed our pass mark (0.2 eV and 25%, with differences under 50% off and 85% right in sign). RPBE met it. Trends between faces are barely tested. No measured case had a halogen, a precursor or a large ligand, or was on Mo or a silicide.", "Against 9 binding energies of H, O and small molecules on Ru, Rh and Ir, derived from measurements, the mean absolute error was 0.33 eV (29% of the mean size) in rev-vdW-DF2, 0.49 (43%) in r²SCAN+rVV10, 0.33 (29%) in optB88-vdW and 0.29 (25%) in RPBE. In rev-vdW-DF2, all of them were too strong. RPBE's error is mostly that of NH₃ and two alkanes, which it binds too weakly or not at all. In rev-vdW-DF2, 7 differences between them of over 0.2 eV (0.61 on average) were 25% off, and 100% had the right sign. So rev-vdW-DF2 missed our pass mark (0.2 eV and 25%, with differences under 50% off and 85% right in sign). Trends between faces are barely tested. No measured case had a halogen, a precursor or a large ligand, or was on Mo or a compound."], "this_network": {"fragments": 48, "steps": {"with a saddle": 61, "with no saddle on their lowest proposed path": 1, "with an estimated top": 5, "dropped, since a fragment of theirs falls apart by itself": 2}, "layers": 8}, "how_steps_are_given": "Each functional's list is the reaction energy and the barrier (electronic, in eV), and log10 of the rate constant per second at 200, 300 and 400 °C. All are for the bare face, and count from reactants that lie apart, so crowding changes them. A rate is the constant times each reactant's coverage, and a landing's is for one site at its dose's pressure. The bonds and the prefactor are rev-vdW-DF2's, and the prefactor goes with the electronic barrier at 300 °C. The lists of fastest steps rank only scissions, chosen transfers and desorption, and not additions or most other reverse steps, which may be faster.", "cycle": {"simulation": "rev-vdW-DF2's at 400 °C", "outcome": "etching", "route": "A closed route for one unit of film, which doesn't run at any useful rate. It's pieced together from the commonest steps in any of that simulation's cycles, with a preference for taking up a co-reactant and for ordinary by-products.", "net": {"reaction": "ZrBr4(g) + 2 SiHCl3(g) + 4 H2(g) → ZrSi2(s) + 4 HBr(g) + 6 HCl(g)", "electronic energy, and free energy at 200, 300 and 400 °C with each gas at 1 bar, in eV": {"rev-vdW-DF2": [7.94, 5.9, 5.49, 5.09], "r²SCAN+rVV10": [8.56, 6.53, 6.12, 5.72], "optB88-vdW": [8.69, 6.65, 6.24, 5.84], "RPBE": [7.92, 5.89, 5.48, 5.07]}, "agreement": "The functionals agree on the sign at 300 °C, where they differ by up to 0.76 eV, or 13% of its mean size."}, "doses": [{"dose": "ZrBr4", "sum": "ZrSi2(s) + ZrBr4(g) → 2 ZrSi(s) + 4 Br*", "steps": [{"step": "ZrBr4(g) → ZrBr4*", "rev-vdW-DF2": [-1.75, 0.0, 3.6, 3.6, 3.5], "r²SCAN+rVV10": [-1.73, 0.0, 3.6, 3.6, 3.5], "optB88-vdW": [-1.71, 0.0, 3.6, 3.6, 3.5], "RPBE": [-0.05, 0.0, -1.3, -1.1, -1.0]}, {"step": "ZrBr4* → ZrBr3* + Br*", "rev-vdW-DF2": [-0.87, 0.31, 9.3, 9.9, 10.3], "r²SCAN+rVV10": [-0.97, 0.23, 10.1, 10.5, 10.8], "optB88-vdW": [-0.78, 0.29, 9.5, 10.0, 10.4], "RPBE": [-0.75, 0.18, 10.7, 11.0, 11.2], "bonds_at_the_saddle": "Zr–Br 3.45 Å", "log10_prefactor": 12.6}, {"step": "ZrBr3* → ZrBr2* + Br*", "rev-vdW-DF2": [-0.07, 0.67, 5.6, 6.9, 7.8], "r²SCAN+rVV10": [-0.16, 0.77, 4.6, 6.0, 7.0], "optB88-vdW": [-0.05, 0.69, 5.4, 6.7, 7.6], "RPBE": [-0.26, 0.67, 5.6, 6.8, 7.7], "bonds_at_the_saddle": "Zr–Br 3.55 Å", "log10_prefactor": 12.8}, {"step": "ZrBr2* → ZrBr* + Br*", "rev-vdW-DF2": [0.05, 0.73, 4.9, 6.2, 7.2], "r²SCAN+rVV10": [0.0, 0.84, 3.7, 5.2, 6.3], "optB88-vdW": [0.07, 0.74, 4.8, 6.1, 7.1], "RPBE": [0.0, 0.77, 4.5, 5.9, 6.9], "bonds_at_the_saddle": "Zr–Br 3.17 Å", "log10_prefactor": 12.6}, {"step": "ZrBr* → Zr* + Br*", "rev-vdW-DF2": [0.58, 1.1, 0.6, 2.6, 4.1], "r²SCAN+rVV10": [0.59, 1.26, -1.1, 1.2, 2.9], "optB88-vdW": [0.66, 1.17, -0.1, 2.1, 3.6], "RPBE": [0.82, 1.42, -2.8, -0.1, 1.7], "bonds_at_the_saddle": "Zr–Br 3.37 Å", "log10_prefactor": 12.3}, {"step": "Zr* → Zr(s)", "reaction_energy_eV": {"rev-vdW-DF2": 0.42, "r²SCAN+rVV10": 0.54, "optB88-vdW": 0.37, "RPBE": 0.44}}, {"step": "ZrSi2(s) → ZrSi(s) + Si*", "reaction_energy_eV": {"rev-vdW-DF2": -0.1, "r²SCAN+rVV10": -0.19, "optB88-vdW": -0.13, "RPBE": -0.17}}, {"step": "Zr(s) + Si* → ZrSi(s)", "reaction_energy_eV": {"rev-vdW-DF2": -1.66, "r²SCAN+rVV10": -1.79, "optB88-vdW": -1.59, "RPBE": -1.61}}]}, {"dose": "SiHCl3", "sum": "2 ZrSi(s) + 2 SiHCl3(g) → 2 ZrSi2(s) + 2 HCl(g) + 4 Cl*", "steps": [{"step": "SiHCl3(g) → SiHCl3*", "times": "2", "rev-vdW-DF2": [-0.39, 0.0, 4.8, 4.8, 4.7], "r²SCAN+rVV10": [-0.39, 0.0, 4.8, 4.8, 4.8], "optB88-vdW": [-0.47, 0.0, 4.8, 4.8, 4.8], "RPBE": [0.29, 0.29, -1.7, -1.0, -0.4]}, {"step": "SiHCl3* → SiCl3* + H*", "times": "2", "rev-vdW-DF2": [-1.28, 0.14, 10.7, 10.9, 11.1], "r²SCAN+rVV10": [-1.43, 0.2, 10.1, 10.4, 10.6], "optB88-vdW": [-1.21, 0.2, 10.0, 10.4, 10.6], "RPBE": [-0.96, 0.38, 8.1, 8.8, 9.3], "bonds_at_the_saddle": "Si–H 1.60 Å", "log10_prefactor": 12.2}, {"step": "SiCl3* → SiCl2* + Cl*", "times": "2", "rev-vdW-DF2": [-0.67, 0.3, 9.2, 9.7, 10.1], "r²SCAN+rVV10": [-0.72, 0.5, 7.1, 8.0, 8.6], "optB88-vdW": [-0.58, 0.37, 8.4, 9.1, 9.6], "RPBE": [-0.63, 0.5, 7.1, 8.0, 8.6], "bonds_at_the_saddle": "Cl–Si 2.75 Å", "log10_prefactor": 12.4}, {"step": "SiCl2* → SiCl* + Cl*", "times": "2", "rev-vdW-DF2": [-0.87, 0.21, 10.0, 10.4, 10.7], "r²SCAN+rVV10": [-0.89, 0.34, 8.7, 9.3, 9.8], "optB88-vdW": [-0.77, 0.26, 9.5, 10.0, 10.3], "RPBE": [-0.78, 0.3, 9.1, 9.6, 10.0], "bonds_at_the_saddle": "Si–Cl 2.30 Å", "log10_prefactor": 12.3}, {"step": "SiCl* → Cl* + Si*", "times": "2", "rev-vdW-DF2": [-0.39, 0.64, 5.8, 7.0, 7.8], "r²SCAN+rVV10": [-0.43, 0.83, 3.8, 5.3, 6.4], "optB88-vdW": [-0.43, 0.59, 6.3, 7.4, 8.2], "RPBE": [-0.15, 0.93, 2.7, 4.4, 5.6], "bonds_at_the_saddle": "Si–Cl 2.58 Å", "log10_prefactor": 12.6}, {"step": "ZrSi(s) + Si* → ZrSi2(s)", "times": "2", "reaction_energy_eV": {"rev-vdW-DF2": 0.1, "r²SCAN+rVV10": 0.19, "optB88-vdW": 0.13, "RPBE": 0.17}}, {"step": "Cl* + H* → HCl*", "times": "2", "rev-vdW-DF2": [2.0, 2.05, -7.4, -3.5, -0.8], "r²SCAN+rVV10": [2.19, 2.24, -9.5, -5.3, -2.3], "optB88-vdW": [1.99, 2.03, -7.3, -3.4, -0.7], "RPBE": [1.85, 1.85, -5.8, -2.2, 0.3], "bonds_at_the_saddle": "Cl–H 1.30 Å", "log10_prefactor": 14.5}, {"step": "HCl* → HCl(g)", "times": "2", "rev-vdW-DF2": [0.23, 0.23, 12.6, 12.9, 13.1], "r²SCAN+rVV10": [0.24, 0.24, 12.5, 12.8, 13.0], "optB88-vdW": [0.25, 0.25, 12.5, 12.8, 13.0], "RPBE": [-0.18, 0.0, 13.0, 13.1, 13.1], "log10_prefactor": 15.0}]}, {"dose": "H2", "sum": "4 H2(g) + 4 Br* + 4 Cl* → 4 HBr(g) + 4 HCl(g)", "steps": [{"step": "H2(g) → H2*", "times": "4", "rev-vdW-DF2": [-0.14, 0.0, 4.8, 4.7, 4.7], "r²SCAN+rVV10": [-0.17, 0.0, 5.1, 5.0, 4.9], "optB88-vdW": [-0.11, 0.0, 4.4, 4.4, 4.5], "RPBE": [0.06, 0.06, 2.6, 2.9, 3.2]}, {"step": "H2* → 2 H*", "times": "4", "rev-vdW-DF2": [-0.97, 0.32, 10.5, 10.9, 11.2], "r²SCAN+rVV10": [-1.15, 0.31, 10.7, 11.1, 11.3], "optB88-vdW": [-0.96, 0.37, 10.1, 10.5, 10.9], "RPBE": [-0.93, 0.36, 10.1, 10.6, 10.9], "bonds_at_the_saddle": "H–H 1.20 Å", "log10_prefactor": 13.8}, {"step": "Br* + H* → HBr*", "times": "4", "rev-vdW-DF2": [2.02, 2.14, -8.5, -4.6, -1.8], "r²SCAN+rVV10": [2.25, 2.36, -10.8, -6.5, -3.4], "optB88-vdW": [2.01, 2.13, -8.4, -4.5, -1.7], "RPBE": [1.89, 1.99, -6.9, -3.2, -0.6], "bonds_at_the_saddle": "Br–H 1.47 Å", "log10_prefactor": 14.2}, {"step": "HBr* → HBr(g)", "times": "4", "rev-vdW-DF2": [0.33, 0.33, 11.7, 12.2, 12.5], "r²SCAN+rVV10": [0.32, 0.32, 11.8, 12.3, 12.6], "optB88-vdW": [0.35, 0.35, 11.5, 12.0, 12.3], "RPBE": [-0.12, 0.0, 13.0, 13.1, 13.1], "log10_prefactor": 15.1}, {"step": "Cl* + H* → HCl*", "times": "4", "values": "as above"}, {"step": "HCl* → HCl(g)", "times": "4", "values": "as above"}]}]}, "competing_reactions": {"fastest_steps_of_each_reactant_and_ligand": {"ZrBr4*": [{"step": "ZrBr4* + Si* → ZrBr3* + SiBr*", "rev-vdW-DF2": [-0.41, 0.31, 9.3, 9.9, 10.3], "r²SCAN+rVV10": [-0.46, 0.35, 8.9, 9.6, 10.0], "optB88-vdW": [-0.28, 0.31, 9.2, 9.8, 10.2], "RPBE": [-0.54, 0.47, 7.6, 8.4, 9.1], "bonds_at_the_saddle": "Zr–Br 3.19 Å, Br–Si 3.28 Å", "log10_prefactor": 12.6}, {"step": "ZrBr4* → ZrBr3* + Br*", "values": "as above"}, {"step": "ZrBr4* → ZrBr4(g)", "rev-vdW-DF2": [1.75, 1.75, -0.2, 2.9, 5.0], "r²SCAN+rVV10": [1.73, 1.73, 0.0, 3.0, 5.1], "optB88-vdW": [1.71, 1.71, 0.2, 3.2, 5.3], "RPBE": [0.05, 0.05, 13.0, 13.1, 13.1], "log10_prefactor": 18.2}], "SiHCl3*": [{"step": "SiHCl3* → SiHCl3(g)", "rev-vdW-DF2": [0.39, 0.39, 12.3, 12.9, 13.1], "r²SCAN+rVV10": [0.39, 0.39, 12.2, 12.8, 13.1], "optB88-vdW": [0.47, 0.47, 11.4, 12.1, 12.6], "RPBE": [-0.29, 0.0, 13.0, 13.1, 13.1], "log10_prefactor": 16.2}, {"step": "SiHCl3* → SiCl3* + H*", "values": "as above"}, {"step": "SiHCl3* → SiHCl2* + Cl*", "rev-vdW-DF2": [-1.59, 0.3, 9.0, 9.5, 9.9], "r²SCAN+rVV10": [-1.7, 0.34, 8.5, 9.1, 9.6], "optB88-vdW": [-1.49, 0.35, 8.4, 9.1, 9.5], "RPBE": [-1.22, 0.54, 6.4, 7.4, 8.1], "bonds_at_the_saddle": "Si–Cl 2.09 Å", "log10_prefactor": 12.1}], "H2*": [{"step": "H2* → H2(g)", "rev-vdW-DF2": [0.14, 0.14, 13.0, 13.1, 13.1], "r²SCAN+rVV10": [0.17, 0.17, 13.0, 13.1, 13.1], "optB88-vdW": [0.11, 0.11, 13.0, 13.1, 13.1], "RPBE": [-0.06, 0.0, 13.0, 13.1, 13.1], "log10_prefactor": 14.3}, {"step": "H2* → 2 H*", "values": "as above"}, {"step": "H2* + Br* → HBr* + H*", "rev-vdW-DF2": [1.05, 1.37, -0.9, 1.5, 3.2], "r²SCAN+rVV10": [1.1, 1.42, -1.5, 1.0, 2.7], "optB88-vdW": [1.04, 1.36, -0.8, 1.5, 3.2], "RPBE": [0.96, 1.29, -0.2, 2.1, 3.7], "bonds_at_the_saddle": "H–H 0.91 Å, H–Br 1.82 Å", "log10_prefactor": 13.5}]}, "the_precursor_alone": {"about": "One dose and purge of the precursor on the clean face at 400 °C, in rev-vdW-DF2's simulation.", "gases_given_off_less_taken_up_per_nm2": {"ZrBr4(g)": -0.76}, "left_on_each_nm2": {"Si*": 4.2, "Br*": 3.0}, "one_of_its_routes": "ZrSi2(s) + ZrBr4(g) → 2 ZrSi(s) + 4 Br*", "steps": [{"step": "ZrBr4(g) → ZrBr4*", "values": "as above"}, {"step": "ZrBr4* → ZrBr3* + Br*", "values": "as above"}, {"step": "ZrBr3* → ZrBr2* + Br*", "values": "as above"}, {"step": "ZrBr2* → ZrBr* + Br*", "values": "as above"}, {"step": "ZrBr* → Zr* + Br*", "values": "as above"}, {"step": "Zr* → Zr(s)", "values": "as above"}, {"step": "ZrSi2(s) → ZrSi(s) + Si*", "times": "2", "values": "as above"}, {"step": "1/2 Zr(s) + Si* → 1/2 ZrSi2(s)", "times": "2", "reaction_energy_eV": {"rev-vdW-DF2": -0.78, "r²SCAN+rVV10": -0.8, "optB88-vdW": -0.73, "RPBE": -0.72}}]}, "by_thermodynamics": {"about": "Each reactant's most favourable overall reaction by itself or with the film, whatever its rate, among the calculated solids and this network's gases, by rev-vdW-DF2's free energy at 300 °C.", "ZrBr4": "none", "SiHCl3": {"reaction": "3/4 ZrSi2(s) + SiHCl3(g) → 5/2 Si(s) + 3/4 ZrCl4(g) + 1/2 H2(g)", "electronic energy, and free energy at 200, 300 and 400 °C with each gas at 1 bar, in eV": {"rev-vdW-DF2": [-0.47, -0.63, -0.66, -0.7], "r²SCAN+rVV10": [-0.46, -0.63, -0.66, -0.69], "optB88-vdW": [-0.73, -0.9, -0.93, -0.96], "RPBE": [-0.57, -0.73, -0.76, -0.8]}, "agreement": "The functionals agree on the sign at 300 °C, where they differ by up to 0.27 eV, or 36% of its mean size."}, "H2": "none"}, "decomposition_in_the_gas": {"method": "Single points in Gaussian bases in our DFT code, on PBE0-D3(BJ) structures, for the single steps that a search with the learned potential OrbMol-v2 found likeliest. Saddles have transition-state theory's rates, and bonds that break without one a ceiling, from rejoining at every collision. The rates are for 10 Pa of the vapour in 100 Pa of N2, and are forward ones alone, so less is lost where the products rejoin. Surfaces, chains and routes of several steps aren't counted, and can be far faster. Against 5 measured rates of silanes' and aluminium alkyls' eliminations at high pressure, the rates were off by a mean factor of 18.1 in ωB97M-V, 19.8 in PBE0-D3(BJ) and 86.0 in r²SCAN-D4. As free-energy barriers, in ωB97M-V, 8 differences between them of over 0.2 eV (0.68 on average) were 29% off, and 100% had the right sign. So ωB97M-V missed our pass mark (tenfold, with differences under 50% off and 85% right in sign). No transition metal's rate was checked, nor the slowing at low pressure. These rates aren't in the simulation.", "ZrBr4": {"fastest_at_400_°C": "ZrBr4 → ZrBr3 + Br", "log10 of a ceiling on the calculated channels' forward rate per second at 200, 300 and 400 °C": {"ωB97M-V": [-26.1, -18.9, -14.0], "PBE0-D3(BJ)": [-27.4, -20.0, -14.9], "r²SCAN-D4": [-28.3, -20.7, -15.5], "ωB97M(2)": [-27.6, -20.1, -15.0], "CCSD(T)": [-27.6, -20.1, -15.0]}}, "SiHCl3": {"fastest_at_400_°C": "SiHCl3 → SiCl2 + HCl", "log10 of the calculated channels' forward rate per second at 200, 300 and 400 °C": {"ωB97M-V": [-18.0, -12.5, -8.6], "PBE0-D3(BJ)": [-16.2, -11.0, -7.4], "r²SCAN-D4": [-15.6, -10.5, -7.0], "ωB97M(2)": [-18.8, -13.1, -9.2], "CCSD(T)": [-18.4, -12.8, -8.9]}}, "H2": {"fastest_at_400_°C": "H2 → 2 H", "log10 of a ceiling on the calculated channels' forward rate per second at 200, 300 and 400 °C": {"ωB97M-V": [-39.8, -31.6, -25.8], "PBE0-D3(BJ)": [-38.0, -30.1, -24.5], "r²SCAN-D4": [-39.4, -31.3, -25.6], "ωB97M(2)": [-39.8, -31.6, -25.8], "CCSD(T)": [-40.2, -31.9, -26.1]}}}}, "simulated_growth": {"about": "Simulated every 25 °C. Growth is the metal's atoms a nm² in the last cycle, and counts from 0.15. It's unlimited, as in chemical vapour deposition, if it's over 30 or if a dose of the precursor by itself still deposits over a quarter as much after 200 to 1,900 s of it, on the shared steps, which lack any traps or routes that this cycle's add. That deposit may then still be changing, by tenfold or more. What one reactant deposits otherwise is named at about that share, and etching is a net loss of the metal. Such rates assume an endless supply of gas. Self-limited growth needn't be saturated, since the cycle may clear the residues that stop a reactant by itself. A window is where growth is self-limited, the metal's share of the deposit is within 9 at.% of the film's, the precursor doesn't go on depositing with its residues, and no foreign solid is named. One is named only if it's favoured at the end of every dose (in unlimited growth, of the precursor's), among the elements and the incomplete set of compounds, nearly all binary, that were calculated. The face also has to hold over one atom a nm² of each of its foreign elements, even if only in whole ligands, so a solid may be favoured within a window too. Of several, the one that gains most for each of its atoms is named, though another may be more stable. All four functionals put every checked deposition from a halide, a carbonyl or RuO4 too far uphill, by about half of its enthalpy's mean size, so a lack of growth, or etching, may be false even where they agree.", "doubt": "In rev-vdW-DF2 at 375 °C a dose converts or removes nearly all of the main solid in the one layer within reach, so with a deeper reach it might go on. Near or below the simulated amounts of Cl*, DFT's layers rebuild the face or react, so their saturation is unsure, and a real face may go on reacting.", "rev-vdW-DF2": {"outcomes": {"50 to 100 °C": "no growth of ZrSi2", "125 to 275 °C": "no growth of ZrSi2, with solid ZrCl3 favoured", "300 to 350 °C": "etching", "375 °C": "etching; a dose converts or removes nearly all of the main solid within reach, so the amounts may depend on that assumed depth", "400 to 625 °C": "etching", "650 °C": "etching; a dose converts or removes nearly all of the main solid within reach, so the amounts may depend on that assumed depth"}, "°C": [100, 150, 200, 250, 300, 350, 400], "Zr in a cycle": [0, 0, 0, -0.035, -0.15, -0.47, -1.2], "Si in a cycle": [0, 0, -0.036, -0.07, -0.31, -0.95, -2.3], "Zr from the precursor alone": [0, 0, 0.028, 0, 0, 0, 0], "still_changing_in_the_last_cycle": "225 °C", "where_the_film_loses_almost_only_Si,_which_can't_last": "200 °C", "at_275_°C_where_the_cycles_give_no_growth": {"left_on_each_nm2": {"Cl*": 3.6, "Br*": 3.3, "Si*": 0.099}}}, "r²SCAN+rVV10": {"outcomes": {"50 to 125 °C": "no growth of ZrSi2", "150 to 325 °C": "no growth of ZrSi2, with solid ZrCl3 favoured", "350 to 425 °C": "no growth of ZrSi2", "450 to 650 °C": "etching"}, "°C": [100, 150, 200, 250, 300, 350, 400], "Zr in a cycle": [0, 0, 0, 0, 0, -0.019, -0.075], "Si in a cycle": [0.0081, 0, 0, -0.0069, -0.028, -0.038, -0.15], "Zr from the precursor alone": [0, 0, 0, 0.023, 0, 0, 0], "where_the_film_loses_almost_only_Si,_which_can't_last": "250 to 300 °C", "at_400_°C_where_the_cycles_give_no_growth": {"left_on_each_nm2": {"Si*": 4.2, "Br*": 3.3, "Cl*": 1.2}}}, "optB88-vdW": {"outcomes": {"50 to 275 °C": "no growth of ZrSi2, with solid ZrCl3 favoured", "300 to 600 °C": "etching", "625 to 650 °C": "etching; a dose converts or removes nearly all of the main solid within reach, so the amounts may depend on that assumed depth"}, "°C": [100, 150, 200, 250, 300, 350, 400], "Zr in a cycle": [0, 0, 0, -0.046, -0.23, -0.61, -1.3], "Si in a cycle": [0, 0, -0.051, -0.093, -0.46, -1.2, -2.6], "Zr from the precursor alone": [0, 0, 0.017, 0.017, 0, 0, 0], "still_changing_in_the_last_cycle": "175 °C", "where_the_film_loses_almost_only_Si,_which_can't_last": "200 °C", "at_275_°C_where_the_cycles_give_no_growth": {"left_on_each_nm2": {"Cl*": 3.3, "Br*": 3.3, "Si*": 0.18}}}, "RPBE": {"outcomes": {"50 to 650 °C": "no growth of ZrSi2"}, "°C": [100, 150, 200, 250, 300, 350, 400], "Zr in a cycle": [0, 0, 0, 0, 0, 0, 0], "Si in a cycle": [0, 0, 0, 0, 0, 0, 0], "Zr from the precursor alone": [0, 0, 0, 0, 0, 0, 0], "still_changing_in_the_last_cycle": "525 °C", "at_400_°C_where_the_cycles_give_no_growth": {"left_on_each_nm2": {"Si*": 6.3, "Br*": 0.39}, "most_limiting_step": "Br* + H* → HBr*, in the dose and purge of H2. Its barrier on the bare face is 1.99 eV. Made ten times faster both ways, it raises the growth a few cycles later from 0.0038 to 0.011, the most of 17 tried that pile up no residue. Over the last 20 of 200 more cycles the mean growth is 0.0096 with that haste, and 0.0034 without."}}, "rev-vdW-DF2, if every adsorbate crowds every other": {"50 to 550 °C": "no growth of ZrSi2", "575 to 625 °C": "etching", "650 °C": "etching; a dose converts or removes nearly all of the main solid within reach, so the amounts may depend on that assumed depth"}, "rev-vdW-DF2, if a metal atom can join or leave the film with one halogen, as at a kink": {"50 to 100 °C": "no growth of ZrSi2", "125 to 250 °C": "no growth of ZrSi2, with solid ZrCl3 favoured", "275 °C": "no growth of ZrSi2", "300 to 625 °C": "etching", "650 °C": "etching; a dose converts or removes nearly all of the main solid within reach, so the amounts may depend on that assumed depth"}}, "one_simulated_cycle": {"about": "Cycle 7 of rev-vdW-DF2's simulation at 400 °C, on each nm². Only the largest amounts are given.", "doses": [{"dose": "ZrBr4", "gases_given_off_less_taken_up": {"ZrBr4(g)": -0.052}, "left_after_its_purge": {"Si*": 6.5, "Br*": 3.2}, "change_in_solids": {"ZrSi(s)": 0.11, "ZrSi2(s)": -0.063}}, {"dose": "SiHCl3", "gases_given_off_less_taken_up": {"SiCl2(g)": 12, "SiHCl3(g)": -9.8, "H2(g)": 4.8, "ZrCl4(g)": 1.1, "HCl(g)": 0.13, "ZrBr4(g)": 0.0085}, "left_after_its_purge": {"Si*": 5.4, "Br*": 3.2, "Cl*": 0.6}, "change_in_solids": {"ZrSi(s)": -1.1, "ZrSi2(s)": -0.037}}, {"dose": "H2", "gases_given_off_less_taken_up": {"HCl(g)": 0.23, "H2(g)": -0.18, "HBr(g)": 0.14, "ZrCl4(g)": 0.089, "ZrBr4(g)": 0.0086}, "left_after_its_purge": {"Si*": 6.5, "Br*": 3.0}, "change_in_solids": {"ZrSi2(s)": -1.1, "ZrSi(s)": 0.96}}]}, "simulated_window_up_to_400_°C": {"rev-vdW-DF2": "none", "r²SCAN+rVV10": "none", "optB88-vdW": "none", "RPBE": "none", "agreement": "No functional has one.", "rev-vdW-DF2, if every adsorbate crowds every other": "none", "rev-vdW-DF2, if a metal atom can join or leave the film with one halogen, as at a kink": "none"}}